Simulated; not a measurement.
{"formula": "TlPdI2Br6", "space_group": "P1", "property": "effective masses", "method": {"name": "r²SCAN+rVV10 without spin–orbit coupling or phonons, as the bare bands' conductivity masses, averaged over each edge's carriers at 300 K", "program": "The DFT code and BoltzTraP2 26.3.1", "known_error": "We have no test on magnets, whose masses depend strongly on the functional."}, "notes": ["A carrier's mass is the harmonic mean over directions.", "The distance to the next band is the least at one k-point, among the states within 0.1 eV of the edge.", "Spin–orbit coupling on its heavy atoms can change the masses markedly.", "The moments are held in their order, which a real crystal may have lost at 300 K. Another order, even of nearly the same energy, can halve or double a heavy mass.", "The remaining notes are on the crystal's structure and ground state.", "Without a U, the gap in r²SCAN+rVV10 of a compound with moments on an open d shell can be several times too narrow.", "r²SCAN+rVV10 can choose the wrong magnetic order, or give one to a crystal that really has none."], "caution": "Some of these results are doubtful; see the notes after them.", "values": {"electron_mass_mₑ": 1.7, "electron_masses_by_direction_mₑ": {"at 8° from the normal to the ab plane": 0.91, "at 17° from [1−10]": 2.3, "at 18° from b": 5.5}, "electron_density_of_states_mass_mₑ": 3.8, "effective_density_of_conduction_states_at_300_K_per_cm3": 1.9e+20, "distance_to_the_next_conduction_band_of_its_spin_eV": 0.11, "hole_mass_mₑ": 1.3, "hole_masses_by_direction_mₑ": {"at 13° from the normal to the ab plane": 0.66, "at 11° from [1−10]": 1.5, "at 10° from [110]": 5.5}, "hole_density_of_states_mass_mₑ": 1.7, "effective_density_of_valence_states_at_300_K_per_cm3": 5.6e+19, "distance_to_the_next_valence_band_of_its_spin_eV": 0.54}, "structure": {"cell": {"a": 7.328, "b": 7.034, "c": 8.597, "alpha": 67.17, "beta": 63.16, "gamma": 71.27}, "sites": [["Tl", "1a", 0, 0, 0], ["Pd", "1a", 0.4794, 0.6222, 0.338], ["I", "1a", 0.2915, 0.4897, 0.9843], ["I", "1a", 0.6987, 0.0183, 0.714], ["Br", "1a", 0.2191, 0.9317, 0.2641], ["Br", "1a", 0.2215, 0.5462, 0.6869], ["Br", "1a", 0.2979, 0.3874, 0.3255], ["Br", "1a", 0.6536, 0.8403, 0.3731], ["Br", "1a", 0.7263, 0.6734, 0.9914], ["Br", "1a", 0.7659, 0.3192, 0.3864]], "relaxed_in": "r²SCAN+rVV10", "starting_structure": "a calculated one from the Alexandria database"}, "ground_state": {"method": "r²SCAN+rVV10", "program": "dft", "energy_above_hull_meV_per_atom": 97, "magnetic_order": "antiferromagnetic"}, "notes_on_the_results": {"notes": ["The gap of these bands, 0.25 eV, is well under HSE06's, 0.93, so their edges may be other states than the real ones, or have other shapes.", "The magnetic cell is twice as large as the crystal's primitive cell. That folds the bands, so the next band can be the same one, brought from another wavevector.", "The remaining notes are on the crystal's structure and ground state.", "The crystal's relaxation moved far from the starting structure."]}, "run_times": {"this_property": ["r²SCAN+rVV10 single point with band energies, 7 runs (20 atoms, 72 k-points, spin-polarised): from 56 s (bands at 1 k-point) to 4.9 min (bands at 320 k-points) on 16 vCPUs (Intel Xeon), summing to 20 min.", "BoltzTraP2, band interpolation and Boltzmann transport (20 atoms, 8 bands, 583 irreducible k-points): 17 s on 4 vCPUs (AMD EPYC).", "Together these used 5.3 vCPU-hours."]}}